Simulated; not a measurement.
{"formula": "LuNiSb", "space_group": "F-43m", "property": "dielectric response", "method": {"name": "r²SCAN perturbation theory, at 0 K", "program": "dft", "known_error": "In our tests against measurements, in r²SCAN, electronic permittivities over 5, in transition metals' compounds, were typically 16% too high (12 crystals), and static ones under 20 in those compounds were 13% off (10, mostly measured at room temperature)."}, "notes": ["In our tests on crystals that have gaps under 1.5 eV and no Pb or Bi, the electronic permittivity was up to 40% off.", "The indices and the reflectance, at normal incidence, hold well below the gap and above the vibrations, and the polarisability is by Clausius and Mossotti's relation.", "The listed frequencies are harmonic, at Γ and transverse, with each degenerate set given once. Stability away from Γ wasn't calculated.", "The static permittivity is for a cell that keeps its shape, so it leaves out any part from a piezoelectric strain.", "The values leave out spin–orbit coupling."], "caution": "Some of these results are doubtful; see the notes after them.", "structure": {"cell": {"a": 6.225}, "sites": [["Lu", "4a", 0, 0, 0], ["Ni", "4c", 0.25, 0.25, 0.25], ["Sb", "4b", 0.5, 0.5, 0.5]], "relaxed_in": "r²SCAN", "starting_structure": "a measured one from the Crystallography Open Database"}, "values": {"static_permittivity": 19.7, "electronic_permittivity": 16.8, "ionic_permittivity": 2.91, "refractive_index": 4.09, "principal_refractive_indices": [4.094, 4.094, 4.094], "birefringence": 0.0, "reflectance_below_the_gap": 0.369, "electronic_polarisability_Å3_per_formula_unit": 12.1, "static_permittivity_tensor": [[19.7, 0, 0], [0, 19.7, 0], [0, 0, 19.7]], "electronic_permittivity_tensor": [[16.8, 0, 0], [0, 16.8, 0], [0, 0, 16.8]], "born_charges_e": [{"site": "Lu", "mean": 2.15}, {"site": "Ni", "mean": -2.36}, {"site": "Sb", "mean": 0.21}], "infrared_active_frequencies_cm-1": [160, 189], "permittivity_that_each_adds": [0.47, 2.44], "other_optical_frequencies_cm-1": [], "highest_polar_longitudinal_frequency_cm-1": 203}, "ground_state": {"method": "r²SCAN", "program": "dft", "energy_above_hull_meV_per_atom": 0, "magnetic_order": "none"}, "notes_on_the_results": {"notes": ["The k-mesh may be coarse for the vibrations. It wasn't refined further, since a small error in their forces would change the static permittivity by under 4%.", "The least direct gap is only 1.28 eV in r²SCAN, whose gaps are usually too narrow, so the electronic permittivity and the figures that grow with it may be too large. In our tests r²SCAN's ε∞ was 7% above measurement in GaAs, but 29% in Cu₂O, whose band edge has d states.", "Of the 2.91 that the ions add to the mean permittivity, 2.44 comes from the vibration at 189 cm⁻¹ (kinetic energy 83% Ni and 11% Sb) and 0.47 from that at 160 cm⁻¹ (55% Sb and 45% Lu). The polar vibrations' mean frequency, weighted by what each adds and taken over inverse squares, is 184 cm⁻¹.", "The lowest optical vibration's kinetic energy is 55% Sb and 45% Lu, and the highest one's 83% Ni and 11% Sb.", "The remaining notes are on the crystal's structure and ground state.", "Without spin–orbit coupling, a narrow gap in r²SCAN of a compound of Sb, Te, Hg or Tl can be too wide as well as too narrow."]}, "run_times": {"this_property": ["r²SCAN DFPT Γ-point phonons, permittivity and Born charges with their ground state (3 atoms, 7×7×7 k-mesh, further k-points of its own for the field's response): 19 s on 4 vCPUs (Intel Xeon 6975P-C)."]}}